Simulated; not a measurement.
{"formula": "Y2Te4O11", "space_group": "C2/c", "property": "lattice thermal conductivity", "of": {"temperature_K": 600}, "method": {"name": "the phonons' Boltzmann equation with three-phonon, four-phonon and isotope scattering, and wave-like tunnelling between branches, on forces from r²SCAN", "program": "The DFT code, phono3py 4.13 and FourPhonon 1.3, with our own scripts for the force constants", "known_error": "In our test of r²SCAN near 300 K on 7 crystals with such strongly damped phonons, it was typically a factor of 1.4 from the measured value, and mostly too low."}, "notes": ["The crystal is taken as perfectly ordered, and any mixing of its elements on one kind of site, as in a solid solution, would usually lower the conductivity, and greatly if their masses differ widely.", "The conductivity is a mean over directions, for the perfect lattice as it is at 0 K, whether or not that survives to this temperature.", "The force constants were fitted to the forces in 70 randomly displaced supercells, with Born charges found by perturbation theory with r²SCAN.", "The strongest bonds set the cubic forces' share, which says little of a loosely held atom.", "The carriers' medians are weighted by the heat that each mode carries, and that of the free path needn't be the product of the other two. These medians follow whichever modes still carry the heat, so more scattering can raise them.", "The carriers' speed along a direction is only its part that way, and the figures that name no direction are of the mean.", "Branches are counted from the lowest at each wavevector.", "The phonons' mesh has 162 wavevectors, and a listed mode's share of the heat is that of all its equivalent wavevectors together. The modes nearest Γ also stand for the longer waves that the mesh misses, so their shares, and those of the lowest frequencies, depend on the mesh. The four-phonon rates are sampled at random, so the lifetime and share of a mode that is scattered mostly that way can be far off.", "Tunnelling between branches is in the conductivity, and is left out of the shares of the heat and of the medians.", "An element's sites are numbered in the order in which the structure lists them.", "Wavevectors q are in the reciprocal axes of the conventional cell.", "The values leave out spin–orbit coupling.", "The remaining notes are on the crystal's structure and ground state.", "The gap in r²SCAN is typically 20 to 30% too narrow, by our tests."], "caution": "Some of these results are doubtful; see the notes after them.", "structure": {"cell": {"a": 12.41, "b": 5.129, "c": 16.137, "beta": 105.62}, "sites": [["Y", "8f", 0.1188, 0.2487, 0.0367], ["Te", "8f", 0.121, 0.2206, 0.6985], ["Te", "8f", 0.1287, 0.2194, 0.3744], ["O", "4e", 0, 0.652, 0.25], ["O", "8f", 0.0242, 0.0813, 0.5959], ["O", "8f", 0.0707, 0.3906, 0.4553], ["O", "8f", 0.1464, 0.4444, 0.1671], ["O", "8f", 0.2075, 0.0448, 0.9465], ["O", "8f", 0.2468, 0.0642, 0.6263]], "relaxed_in": "r²SCAN", "starting_structure": "a calculated one from the Materials Project"}, "values": {"conductivity_W_per_m_K": 1.6, "conductivity_by_axis_W_per_m_K": {"a": 2.0, "b": 1.6, "c": 1.5}, "principal_conductivities_W_per_m_K": [0.89, 1.6, 2.3], "isotopically_pure_conductivity_W_per_m_K": 1.6, "conductivity_in_100_nm_grains_W_per_m_K": 1.4, "conductivity_by_axis_within_one_100_nm_grain_W_per_m_K": {"a": 1.8, "b": 1.4, "c": 1.3}, "frequency_below_which_heat_is_carried_in_100_nm_grains_cm-1": {"50%": 51, "90%": 228}, "percent_of_heat_by_the_lowest_three_branches_in_100_nm_grains": 46, "lattice_thermal_diffusivity_mm2_per_s": 0.59, "isochoric_heat_capacity_MJ_per_m3_K": 2.65, "heat_carriers": {"median_free_path_nm": 12, "median_speed_km_per_s": 2.5, "median_lifetime_ps": 4.8, "percent_of_heat_capacity_that_carries_half_the_heat": 0.44}, "heat_carriers_along_the_best_direction": {"median_speed_km_per_s": 2.1, "median_lifetime_ps": 4.5, "percent_of_heat_capacity_that_carries_half_the_heat": 0.27}, "heat_carriers_along_the_worst_direction": {"median_speed_km_per_s": 1.6, "median_lifetime_ps": 5.5, "percent_of_heat_capacity_that_carries_half_the_heat": 0.25}, "frequency_below_which_heat_is_carried_cm-1": {"50%": 44, "90%": 181}, "percent_of_heat_by_frequency_cm-1": {"0 to 50": 57, "50 to 100": 25, "100 to 150": 6, "150 to 200": 3, "200 to 250": 2, "250 to 300": 2, "300 to 350": 1, "over 350": 5}, "percent_of_heat_by_branch": {"1": 16, "2": 18, "3": 19, "4": 9, "5": 10, "6": 5, "7 to 102": 23}, "modes_that_carry_the_most_heat": [{"branch": 3, "at": "q = (0, 0, 1/3)", "equivalent_wavevectors": 2, "frequency_cm-1": 27, "speed_km_per_s": 4.5, "lifetime_ps": 18, "percent_of_heat": 6.9}, {"branch": 3, "at": "q = (0, 1/9, 0)", "equivalent_wavevectors": 2, "frequency_cm-1": 33, "speed_km_per_s": 4.4, "lifetime_ps": 16, "percent_of_heat": 5.4}, {"branch": 5, "at": "q = (0, 1/9, 1/3)", "equivalent_wavevectors": 4, "frequency_cm-1": 44, "speed_km_per_s": 4.0, "lifetime_ps": 7.9, "percent_of_heat": 4.3}, {"branch": 2, "at": "q = (0, 0, 1/3)", "equivalent_wavevectors": 2, "frequency_cm-1": 19, "speed_km_per_s": 2.7, "lifetime_ps": 19, "percent_of_heat": 2.7}, {"branch": 2, "at": "q = (1/3, 0, −1/3)", "equivalent_wavevectors": 2, "frequency_cm-1": 32, "speed_km_per_s": 3.1, "lifetime_ps": 11, "percent_of_heat": 2.5}, {"branch": 1, "at": "q = (1/3, 0, −1/3)", "equivalent_wavevectors": 2, "frequency_cm-1": 26, "speed_km_per_s": 2.7, "lifetime_ps": 14, "percent_of_heat": 2.4}, {"branch": 1, "at": "q = (0, 0, 1/3)", "equivalent_wavevectors": 2, "frequency_cm-1": 18, "speed_km_per_s": 2.8, "lifetime_ps": 15, "percent_of_heat": 2.2}, {"branch": 2, "at": "q = (0, 1/9, 0)", "equivalent_wavevectors": 2, "frequency_cm-1": 22, "speed_km_per_s": 2.9, "lifetime_ps": 14, "percent_of_heat": 2.1}], "heat_capacity_weighted_anharmonic_linewidth_percent_of_frequency": 5.5, "cubic_forces_at_classical_thermal_displacements_percent_of_harmonic": 22, "four_phonon_percent_of_heat_carrying_phonons_scattering": 16, "tunnelling_percent_of_conductivity": 40}, "ground_state": {"method": "r²SCAN", "program": "dft", "energy_above_hull_meV_per_atom": 0, "magnetic_order": "none"}, "notes_on_the_results": {"notes": ["The direction of the lowest principal value lies 28° from the normal to a and b.", "The conductivity would be 13% higher without four-phonon scattering, and unchanged in the relaxation-time approximation.", "Our own correction for the longest sound waves, which phono3py's mesh samples poorly, gives 11% of the conductivity.", "The grains' walls are taken to scatter every phonon. The conductivity in grains includes 0.62 W/(m K) of tunnelling, which was calculated again with the walls' scattering added to the modes' widths. The values by axis within one grain include tunnelling.", "Tunnelling isn't calculated again for the mean values without four-phonon scattering and with one isotope of each element, but is held at 0.62 W/(m K).", "By the fitted force constants, the lowest optical mode at Γ is 43 cm⁻¹, moving the atoms mostly along b, with 51% of its kinetic energy on Te (30% on Te2 and 21% on Te1), 25% on O and 24% on Y; and the lowest mode of the waves that double the cell, at q = (0, 0, 1/2), is 26 cm⁻¹, with 59% of its kinetic energy on Te (31% on Te2 and 28% on Te1), 21% on Y and 20% on O. Under 40 cm⁻¹ the fit can be off by tens of cm⁻¹, and can hide a weak instability. A mode can be low because its atoms are heavy, so these shares needn't show which atom is held most loosely.", "At 600 K its phonons are strongly damped. Heat then also shifts their frequencies, which is left out, and can change the value by a third or more.", "A separate calculation of its harmonic spectrum, by frozen waves, found no imaginary mode at its own wavevectors."]}, "run_times": {"this_property": ["Drawing of randomly displaced supercells: 4 s on 4 vCPUs (Intel Xeon).", "r²SCAN single point, 74 runs: from 11 s (102 atoms, 2 k-points) to 45 s (170 atoms, 4 k-points) on 16 vCPUs (AMD EPYC), summing to 27 min.", "r²SCAN DFPT permittivity and Born charges with their ground state (34 atoms, 25 k-points, further k-points of its own for the field's response): 52 s on 16 vCPUs (AMD EPYC).", "phono3py and FourPhonon, phonon Boltzmann transport with three-phonon scattering and randomly sampled four-phonon processes, after a fit of force constants to given forces (34 atoms, 162 three-phonon q-points): 13 min on 16 vCPUs (AMD EPYC).", "Together these used 11 vCPU-hours."]}}